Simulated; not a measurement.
{"formula": "Sr3Al2Sn2", "space_group": "Immm", "property": "surface energy and work function", "of": {"face": "(0 1 1)", "termination": "half a plane of Sr, with Sr at 0.88 Å and Sn at 1.74 Å beneath it as cut"}, "method": {"name": "r²SCAN on a slab", "program": "dft", "known_error": "In our r²SCAN tests, work functions were 0.2 eV too low on average and up to 0.7 (37 faces of 16 crystals), and five elements' mean surface energies within 21% of measurement; compounds' are untested."}, "notes": ["The surface stress is rough: in our test on one face of a metal, it went from 0.8 to 1.9 N/m with the mesh and the thickness.", "The cut leaves half of one plane on each side, and a face that ends in a whole plane can have very different values.", "The slab is bare and stoichiometric. A learned potential (PET-OMat) chose its cut and starting positions, from which r²SCAN relaxed it. A reconstruction may have been missed, and no other thickness was tried.", "The values leave out spin–orbit coupling."], "structure": {"cell": {"a": 4.492, "b": 4.989, "c": 19.94}, "sites": [["Sr", "2a", 0, 0, 0], ["Sr", "4j", 0.5, 0, 0.1824], ["Al", "4i", 0, 0, 0.4367], ["Sn", "4j", 0.5, 0, 0.3592]], "relaxed_in": "r²SCAN", "starting_structure": "a measured one from the Crystallography Open Database", "slab": {"atoms": 42, "thickness_A": 14.5, "surface_cell": {"a": 8.98, "b": 10.52, "gamma": 77.7}}}, "values": {"surface_energy_J_per_m2": 0.85, "work_function_eV": 2.54, "tensile_surface_stress_averaged_over_directions_N_per_m": 0.2, "outer_atoms_move_out_from_slab_middle_A": {"Sr": -0.38}}, "ground_state": {"method": "r²SCAN", "program": "dft", "energy_above_hull_meV_per_atom": 0, "magnetic_order": "none"}, "notes_on_the_results": {"notes": ["The cut breaks 13.0 Sr–Al (3.44 to 3.59 Å), 13.0 Sr–Sn (3.46 to 3.76 Å) and 8.7 Sr–Sr (4.27 to 4.30 Å) bonds per nm², for the two new faces together.", "Another cut of this face gives 0.83 J/m², as the mean of its two sides."]}, "run_times": {"this_property": ["The learned potential PET-OMat, first guess at the structure, which DFT may not use (7 atoms): 8 s on 4 vCPUs (AMD EPYC).", "The learned potential PET-OMat, screening and relaxations of candidate slabs, 3 runs (at most 112 atoms): from 37 s (1 face) to 2.7 min (13 faces) on 16 vCPUs (AMD EPYC), summing to 4.3 min.", "r²SCAN relaxation in a fixed cell, 5 runs (cell with vacuum): from 16 s (14 atoms, 72 k-points, 4 steps) to 3.4 min (56 atoms, 16 k-points, 10 steps) on 16 vCPUs (AMD EPYC), summing to 8.5 min.", "r²SCAN single point, 10 runs: from 14 s (14 atoms, 143 k-points, cell with vacuum) to 2.1 min (56 atoms, 36 k-points, cell with vacuum) on 16 vCPUs (AMD EPYC), summing to 9.5 min.", "Together these used 6.0 vCPU-hours.", "These runs were for 5 cuts of its faces together."]}}